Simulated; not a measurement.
{"formula": "Nb4NiBi2", "space_group": "I4/mcm", "property": "Bader charges", "method": {"name": "r²SCAN, with Bader's analysis of the density", "program": "our DFT code", "known_error": "In our tests on over 100 crystals, our DFT code's and VASP's mean charges of an element differed by 0.01 e in the median, and by about 0.3 e at most, in perchlorates, where our DFT code's match a calculation with all the electrons."}, "notes": ["A Bader charge is not an oxidation state: in a salt it's usually smaller, and in an alloy it also counts how the atoms share the space.", "Our own script averages the atoms' charges, and gives any maximum of the density on a bond between two like atoms of a non-metal or metalloid to those atoms.", "Electrons between the atoms, as in an electride, count as an atom's unless the density has a maximum there.", "The values leave out spin–orbit coupling."], "structure": {"cell": {"a": 10.749, "c": 4.817}, "sites": [["Nb", "16k", 0.0828, 0.1987, 0], ["Ni", "4a", 0, 0, 0.25], ["Bi", "8h", 0.1403, 0.6403, 0]], "relaxed_in": "r²SCAN", "starting_structure": "a calculated one, made by putting other elements into a structure from the Materials Project or the Crystallography Open Database and relaxing it with the learned potential PET-OMat"}, "values": {"mean_charges_e": {"Nb": 0.66, "Ni": -1.0, "Bi": -0.83}, "mean_basin_volumes_Å3": {"Nb": 16.6, "Ni": 13.3, "Bi": 29.7}}, "ground_state": {"method": "r²SCAN", "program": "our DFT code", "energy_above_hull_meV_per_atom": 28, "magnetic_order": "none"}, "run_times": {"this_property": ["Our DFT code, r²SCAN single point with Bader charges (14 atoms, 320 k-points): 56 s on 4 vCPUs (AMD EPYC)."]}}